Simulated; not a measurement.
{"formula": "Sr3HoRhO6", "space_group": "R-3c", "property": "shifts of the vibrations at Γ with pressure", "method": {"name": "harmonic modes at Γ, from force constants by perturbation theory in r²SCAN, in cells with 2% less and more volume, with the shape and atoms relaxed", "program": "Our DFT code, with our own scripts for the modes and their slopes", "known_error": "In our tests on 14 insulators without moments, half of 62 measured slopes, all under 10 cm⁻¹ per GPa, were met within 0.4, and nine in ten within 1.1."}, "notes": ["A Grüneisen parameter is −d ln ν/d ln V, and a slope is that times the frequency over the bulk modulus, both at zero pressure and 0 K.", "In our tests, two codes' Grüneisen parameters differed by up to 0.15 for lines above 170 cm⁻¹, and mostly by up to 0.4 for those from 90 to 150, and none under 90 was compared. For a line near 90 cm⁻¹ that pressure softens fast, they were −5.9 and −4.4.", "Polar modes are taken at their transverse frequencies.", "Our tests of these vibrations against measurement had no crystal with a partly filled 4f shell in the core.", "The remaining notes are on the crystal's structure and ground state.", "Ho is calculated as trivalent, with its 4f electrons held in the core, so their moment and levels are left out. Its PAW file is pslibrary's, regenerated with an added f projector that was set by agreement with VASP.", "The gap in r²SCAN is usually too narrow, but the 4f levels that are left out, above all Pr's and Tb's, can really lie inside a wide gap, and make the real one narrower still."], "values": {"highest_mode_slope_cm-1_per_GPa": 4.7, "highest_mode_gruneisen_parameter": 0.94, "least_gruneisen_parameter_of_modes_from_50_cm-1": 0.92, "modes": [{"frequency_cm-1": 96, "symmetry": "Eg", "allowed_in": "Raman", "gruneisen_parameter": 1.1, "slope_cm-1_per_GPa": 0.9, "kinetic_energy_and_motion": "Ho 63%, Sr 28%"}, {"frequency_cm-1": 112, "symmetry": "A2g", "allowed_in": "neither Raman nor infrared", "gruneisen_parameter": 2.2, "slope_cm-1_per_GPa": 2.1, "kinetic_energy_and_motion": "Sr 76%, Ho 23%"}, {"frequency_cm-1": 113, "symmetry": "A2u", "allowed_in": "infrared", "gruneisen_parameter": 3.5, "slope_cm-1_per_GPa": 3.3, "kinetic_energy_and_motion": "Sr 77%, Ho 21%"}, {"frequency_cm-1": 119, "symmetry": "Eg", "allowed_in": "Raman", "gruneisen_parameter": 2.1, "slope_cm-1_per_GPa": 2.1, "kinetic_energy_and_motion": "Sr 90%"}, {"frequency_cm-1": 122, "symmetry": "A1g", "allowed_in": "Raman", "gruneisen_parameter": 2.2, "slope_cm-1_per_GPa": 2.3, "kinetic_energy_and_motion": "Sr 99%"}, {"frequency_cm-1": 125, "symmetry": "Eu", "allowed_in": "infrared", "gruneisen_parameter": 1.8, "slope_cm-1_per_GPa": 1.9, "kinetic_energy_and_motion": "Sr 96%"}, {"frequency_cm-1": 132, "symmetry": "A2u", "allowed_in": "infrared", "gruneisen_parameter": 2.0, "slope_cm-1_per_GPa": 2.2, "kinetic_energy_and_motion": "Sr 75%"}, {"frequency_cm-1": 142, "symmetry": "A2g", "allowed_in": "neither Raman nor infrared", "gruneisen_parameter": 1.6, "slope_cm-1_per_GPa": 1.9, "kinetic_energy_and_motion": "Sr 71%, Ho 25%"}, {"frequency_cm-1": 145, "symmetry": "Eu", "allowed_in": "infrared", "gruneisen_parameter": 1.1, "slope_cm-1_per_GPa": 1.4, "kinetic_energy_and_motion": "Rh 44%, Sr 30%, O 19%"}, {"frequency_cm-1": 154, "symmetry": "Eg", "allowed_in": "Raman", "gruneisen_parameter": 2.6, "slope_cm-1_per_GPa": 3.4, "kinetic_energy_and_motion": "Sr 94%"}, {"frequency_cm-1": 161, "symmetry": "Eu", "allowed_in": "infrared", "gruneisen_parameter": 1.7, "slope_cm-1_per_GPa": 2.3, "kinetic_energy_and_motion": "Ho 42%, Sr 31%, Rh 17%"}, {"frequency_cm-1": 169, "symmetry": "Eu", "allowed_in": "infrared", "gruneisen_parameter": 2.5, "slope_cm-1_per_GPa": 3.5, "kinetic_energy_and_motion": "Sr 45%, Rh 37%, O 18%"}, {"frequency_cm-1": 170, "symmetry": "A1u", "allowed_in": "neither Raman nor infrared", "gruneisen_parameter": 1.89, "slope_cm-1_per_GPa": 2.7, "kinetic_energy_and_motion": "Sr 96%"}, {"frequency_cm-1": 186, "symmetry": "A2g", "allowed_in": "neither Raman nor infrared", "gruneisen_parameter": 2.79, "slope_cm-1_per_GPa": 4.4, "kinetic_energy_and_motion": "O 44%, Ho 32%, Sr 24%"}, {"frequency_cm-1": 188, "symmetry": "Eu", "allowed_in": "infrared", "gruneisen_parameter": 1.52, "slope_cm-1_per_GPa": 2.4, "kinetic_energy_and_motion": "Sr 54%, Rh 20%, Ho 16%"}, {"frequency_cm-1": 201, "symmetry": "Eg", "allowed_in": "Raman", "gruneisen_parameter": 1.45, "slope_cm-1_per_GPa": 2.5, "kinetic_energy_and_motion": "Sr 86%"}, {"frequency_cm-1": 212, "symmetry": "A2g", "allowed_in": "neither Raman nor infrared", "gruneisen_parameter": 1.9, "slope_cm-1_per_GPa": 3.4, "kinetic_energy_and_motion": "O 61%, Sr 28%"}, {"frequency_cm-1": 218, "symmetry": "A1g", "allowed_in": "Raman", "gruneisen_parameter": 2.97, "slope_cm-1_per_GPa": 5.5, "kinetic_energy_and_motion": "O 100%"}, {"frequency_cm-1": 225, "symmetry": "A2u", "allowed_in": "infrared", "gruneisen_parameter": 1.27, "slope_cm-1_per_GPa": 2.4, "kinetic_energy_and_motion": "Ho 34%, Rh 33%, O 29%"}, {"frequency_cm-1": 226, "symmetry": "A1u", "allowed_in": "neither Raman nor infrared", "gruneisen_parameter": 0.92, "slope_cm-1_per_GPa": 1.8, "kinetic_energy_and_motion": "Rh 74%, O 22%"}, {"frequency_cm-1": 247, "symmetry": "A2u", "allowed_in": "infrared", "gruneisen_parameter": 1.92, "slope_cm-1_per_GPa": 4.0, "kinetic_energy_and_motion": "O 93%"}, {"frequency_cm-1": 262, "symmetry": "Eg", "allowed_in": "Raman", "gruneisen_parameter": 1.61, "slope_cm-1_per_GPa": 3.5, "kinetic_energy_and_motion": "O 96%"}, {"frequency_cm-1": 287, "symmetry": "A1u", "allowed_in": "neither Raman nor infrared", "gruneisen_parameter": 1.53, "slope_cm-1_per_GPa": 3.7, "kinetic_energy_and_motion": "O 96%"}, {"frequency_cm-1": 308, "symmetry": "Eu", "allowed_in": "infrared", "gruneisen_parameter": 1.06, "slope_cm-1_per_GPa": 2.8, "kinetic_energy_and_motion": "O 88%"}, {"frequency_cm-1": 317, "symmetry": "Eg", "allowed_in": "Raman", "gruneisen_parameter": 1.36, "slope_cm-1_per_GPa": 3.6, "kinetic_energy_and_motion": "O 91%"}, {"frequency_cm-1": 348, "symmetry": "Eu", "allowed_in": "infrared", "gruneisen_parameter": 1.04, "slope_cm-1_per_GPa": 3.1, "kinetic_energy_and_motion": "O 87%"}, {"frequency_cm-1": 370, "symmetry": "Eg", "allowed_in": "Raman", "gruneisen_parameter": 1.24, "slope_cm-1_per_GPa": 3.9, "kinetic_energy_and_motion": "O 95%"}, {"frequency_cm-1": 381, "symmetry": "Eu", "allowed_in": "infrared", "gruneisen_parameter": 1.4, "slope_cm-1_per_GPa": 4.5, "kinetic_energy_and_motion": "O 89%"}, {"frequency_cm-1": 387, "symmetry": "Eg", "allowed_in": "Raman", "gruneisen_parameter": 1.25, "slope_cm-1_per_GPa": 4.1, "kinetic_energy_and_motion": "O 99%"}, {"frequency_cm-1": 388, "symmetry": "A2g", "allowed_in": "neither Raman nor infrared", "gruneisen_parameter": 1.15, "slope_cm-1_per_GPa": 3.8, "kinetic_energy_and_motion": "O 90%"}, {"frequency_cm-1": 399, "symmetry": "A2u", "allowed_in": "infrared", "gruneisen_parameter": 1.15, "slope_cm-1_per_GPa": 3.9, "kinetic_energy_and_motion": "O 76%, Rh 22%"}, {"frequency_cm-1": 413, "symmetry": "Eu", "allowed_in": "infrared", "gruneisen_parameter": 1.21, "slope_cm-1_per_GPa": 4.2, "kinetic_energy_and_motion": "O 97%"}, {"frequency_cm-1": 457, "symmetry": "A2u", "allowed_in": "infrared", "gruneisen_parameter": 1.43, "slope_cm-1_per_GPa": 5.5, "kinetic_energy_and_motion": "O 83%; stretches Rh–O"}, {"frequency_cm-1": 486, "symmetry": "A1u", "allowed_in": "neither Raman nor infrared", "gruneisen_parameter": 1.16, "slope_cm-1_per_GPa": 4.8, "kinetic_energy_and_motion": "O 80%, Rh 20%; stretches Rh–O"}, {"frequency_cm-1": 487, "symmetry": "A1g", "allowed_in": "Raman", "gruneisen_parameter": 0.94, "slope_cm-1_per_GPa": 3.9, "kinetic_energy_and_motion": "O 100%"}, {"frequency_cm-1": 490, "symmetry": "Eu", "allowed_in": "infrared", "gruneisen_parameter": 1.23, "slope_cm-1_per_GPa": 5.1, "kinetic_energy_and_motion": "O 80%, Rh 19%; stretches Rh–O"}, {"frequency_cm-1": 521, "symmetry": "Eg", "allowed_in": "Raman", "gruneisen_parameter": 1.18, "slope_cm-1_per_GPa": 5.2, "kinetic_energy_and_motion": "O 100%; stretches Rh–O"}, {"frequency_cm-1": 529, "symmetry": "Eu", "allowed_in": "infrared", "gruneisen_parameter": 1.12, "slope_cm-1_per_GPa": 5.0, "kinetic_energy_and_motion": "O 86%; stretches Rh–O"}, {"frequency_cm-1": 538, "symmetry": "A1u", "allowed_in": "neither Raman nor infrared", "gruneisen_parameter": 0.96, "slope_cm-1_per_GPa": 4.3, "kinetic_energy_and_motion": "O 100%"}, {"frequency_cm-1": 540, "symmetry": "Eg", "allowed_in": "Raman", "gruneisen_parameter": 1.07, "slope_cm-1_per_GPa": 4.9, "kinetic_energy_and_motion": "O 99%; stretches Rh–O"}, {"frequency_cm-1": 554, "symmetry": "A2g", "allowed_in": "neither Raman nor infrared", "gruneisen_parameter": 0.99, "slope_cm-1_per_GPa": 4.6, "kinetic_energy_and_motion": "O 100%; stretches Rh–O"}, {"frequency_cm-1": 584, "symmetry": "A1g", "allowed_in": "Raman", "gruneisen_parameter": 0.94, "slope_cm-1_per_GPa": 4.7, "kinetic_energy_and_motion": "O 100%; stretches Rh–O"}], "bulk_modulus_GPa": 118, "percent_change_of_axes_for_1_percent_of_volume": {"a": 0.38, "c": 0.24}}, "structure": {"cell": {"a": 9.77, "c": 11.289}, "sites": [["Sr", "18e", 0.3694, 0, 0.25], ["Ho", "6a", 0, 0, 0.25], ["Rh", "6b", 0, 0, 0], ["O", "36f", 0.022, 0.1782, 0.387]], "relaxed_in": "r²SCAN", "starting_structure": "a calculated one from the Materials Project"}, "ground_state": {"method": "r²SCAN", "program": "our DFT code", "energy_above_hull_meV_per_atom": 0, "magnetic_order_without_4f_moments": "none"}, "notes_on_the_results": {"notes": ["A separate calculation of its harmonic spectrum, by frozen waves, found no imaginary mode at its own wavevectors."]}, "run_times": {"this_property": ["Our DFT code, r²SCAN relaxation in a fixed cell, 5 runs (22 atoms, 128 k-points): from 13 s (2 steps) to 18 s (3 steps) on 16 vCPUs (AMD EPYC), summing to 78 s.", "Our DFT code, r²SCAN DFPT Γ-point phonons with their ground state, 3 runs (22 atoms, 54 k-points): 5.3 to 6.7 min each on 16 vCPUs (Intel Xeon), summing to 18 min.", "Together these used 5.2 vCPU-hours."]}}